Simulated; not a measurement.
{"formula": "Cs4PdP2Se8", "space_group": "P2_1/c", "property": "electric field gradients and quadrupole couplings", "method": {"name": "r²SCAN+rVV10", "program": "dft", "known_error": "In our tests on 74 crystals, 83 quadrupole couplings of various elements lay typically 10% from the measured ones, and within 25% four times in five, though small ones can be far off."}, "notes": ["The gradients are for atoms at rest. Vzz is the tensor's principal value of largest size. A coupling is the size of eQVzz/h, for the isotope's tabulated quadrupole moment Q (Stone, IAEA, INDC(NDS)-0833, 2021). A site's number counts its element's sites in the structure's order.", "The remaining notes are on the crystal's structure and ground state.", "The gap in r²SCAN+rVV10 is typically 20 to 30% too narrow, by our tests."], "caution": "Some of these results are doubtful; see the notes after them.", "values": {"sites": {"Cs1": {"Vzz_1e21_V_per_m2": -4.28, "asymmetry": 0.58, "Vzz_axis": "at 26° to its shortest bond (to Se)", "isotope": "133Cs", "quadrupole_coupling_size_MHz": 0.355, "highest_NQR_line_MHz": 0.073}, "Cs2": {"Vzz_1e21_V_per_m2": -2.17, "asymmetry": 0.16, "Vzz_axis": "at 71° to its shortest bond (to Pd)", "isotope": "133Cs", "quadrupole_coupling_size_MHz": 0.18, "highest_NQR_line_MHz": 0.039}, "Pd": {"Vzz_1e21_V_per_m2": null}, "P": {"Vzz_1e21_V_per_m2": 2.1, "asymmetry": 0.85}, "Se1": {"Vzz_1e21_V_per_m2": -38.6, "asymmetry": 0.88}, "Se2": {"Vzz_1e21_V_per_m2": -39.3, "asymmetry": 0.89}, "Se3": {"Vzz_1e21_V_per_m2": 45.0, "asymmetry": 0.22}, "Se4": {"Vzz_1e21_V_per_m2": 48.5, "asymmetry": 0.16}}}, "structure": {"cell": {"a": 7.481, "b": 13.326, "c": 10.002, "beta": 91.68}, "sites": [["Cs", "4e", 0.2326, 0.1588, 0.5343], ["Cs", "4e", 0.317, 0.6327, 0.3186], ["Pd", "2a", 0, 0, 0], ["P", "4e", 0.265, 0.5807, 0.7436], ["Se", "4e", 0.0254, 0.6511, 0.64], ["Se", "4e", 0.1897, 0.0767, 0.1782], ["Se", "4e", 0.2616, 0.6067, 0.9566], ["Se", "4e", 0.4849, 0.1269, 0.8419]], "relaxed_in": "r²SCAN+rVV10", "starting_structure": "a calculated one from the Materials Project"}, "ground_state": {"method": "r²SCAN+rVV10", "program": "dft", "energy_above_hull_meV_per_atom": 0, "magnetic_order": "none"}, "notes_on_the_results": {"notes": ["In 10²¹ V/m², Vzz comes out as −9.72 (asymmetry 0.13) at Pd. That isn't given as a value, since it's what is left of large parts that cancel, on which our codes have disagreed.", "Where the asymmetry is near 1, Vzz's sign and axis say little."]}, "run_times": {"this_property": ["r²SCAN+rVV10 single point with electric field gradients (30 atoms, 40 k-points): 42 s on 16 vCPUs (AMD EPYC)."]}}